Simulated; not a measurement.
{"formula": "Os4Al13", "space_group": "C2/m", "property": "barrier to an atom's migration", "of": {"atom": "Al", "mechanism": "vacancy", "path": "the easiest that leads in all three directions"}, "method": {"name": "r²SCAN in a supercell, on paths from nudged elastic bands in the learned potential PET-MAD", "program": "The DFT code, with UPET 0.3.1 and ASE 3.30 for the paths", "known_error": "For vacancies in eight pure metals in our tests, plain r²SCAN missed measured barriers by 0.12 eV on average."}, "notes": ["The barrier is the least energy, above the lowest form of one isolated vacancy, at which the hops that were found join into one network in three directions. The energy to make the vacancy, its binding to other defects, and zero-point motion are left out.", "The supercell has 51 atoms and repeats every 7.8 Å, with the crystal's lattice held. The vacancy is neutral, since the crystal is a metal.", "The potential's own figures and the size corrections come from structures that the learned potential PET-MAD relaxed and DFT didn't. The potential was trained on r²SCAN.", "Each energy has its own size correction, for the strain between the defect and its periodic copies, which the potential finds in a cell of 306 atoms.", "An element's sites are numbered in the order in which the structure lists them.", "The search follows a limited number of forms and hops, and can miss a lower path.", "Fixed settings of the search for hops, unless a run says otherwise: BFGS relaxes the defect's forms to 0.015 eV/Å or for 150 steps, whichever comes first. Each hop is first relaxed halfway along, in up to 5 of the roomiest ways past the atoms in between. Only hops that may bear on a barrier, and a few more, get a band, by one of those ways. Another way gets one only if its middle lies below that band's top, so a lower way can be missed. A band starts with 5 to 9 images between its ends, and has springs of 1 eV/Å² and the improved tangent. FIRE moves it to 0.3 eV/Å or for 25 steps, and then, with its top image climbing and looser limits for the others, to 0.04 eV/Å or for 80 steps. A band that passes a resting place is split there. A top image that hasn't settled is then moved on its own, by BFGS. A hop is given up if its ends relax to other places, if over 0.12 eV/Å is left on its top image, or if an atom jumps over 2.2 Å between images. In a larger cell BFGS relaxes each form and saddle to 0.01 eV/Å or for 110 steps, with a saddle kept from moving along its unstable mode, or along its band if none is found. It counts as lost there if its fastest atom's distance to one of its 4 nearest neighbours changes by over 0.3 Å. Any band still running 120 minutes into the search is stopped, and so is any relaxation at 180 minutes.", "Fixed settings of the denser bands in PET-MAD: up to 12 hops that still have no saddle, and may decide the easiest path or the barrier that was asked for, get such bands from two starts, and keep the lower. Those have 7 to 35 images between their ends, whatever number the run has set, and springs of 5 eV/Å². FIRE moves them whole for up to 250 steps, and only then do their top images climb, by BFGS. They are given up 220 minutes into the search, and in this potential the search's other two limits on time are 180 minutes longer than usual.", "Fixed settings of DFT's correction of a hop: it takes up to 10 quasi-Newton steps, which start from the potential's force constants and move no atom over 0.2 Å. They end once the next is predicted to change the energy by under 0.02 eV, or 0.06 after the last that is allowed, and that change is added. A saddle whose first forces reach 0.15 eV/Å (rms) is also tested by a step off it, if any step is left.", "The values leave out spin–orbit coupling."], "values": {"barrier_in_all_three_directions_eV": 0.76, "hops_calculated_in_DFT": [{"between": "Al3 and Al1", "length_Å": 2.58, "direction": "in the ac plane", "saddle_above_the_lowest_form_eV": 0.76}], "neighbours_of_the_moving_atom": {"at_the_limiting_saddle": "2 Os at 2.51 Å and 4 Al at 2.54 to 2.68 Å", "nearest_other_atom_there": "Al at 3.04 Å", "nearest_Os_there_had_they_not_moved": "2.41 Å", "nearest_Os_when_it_is_on_its_lattice_site": "4 at 2.64 Å"}, "size_correction_in_the_barrier_eV": -0.04, "by_the_learned_potential_alone": {"barrier_in_all_three_directions_eV": 0.67, "energies_along_the_limiting_hop_without_size_correction_eV": [0.21, 0.24, 0.35, 0.58, 0.71, 0.58, 0.45], "limiting_hop_bows_by_Å": 0.2}}, "structure": {"cell": {"a": 17.587, "b": 4.21, "c": 7.801, "beta": 115.99}, "sites": [["Os", "4i", 0.2054, 0, 0.7079], ["Os", "4i", 0.4906, 0, 0.1947], ["Al", "2a", 0, 0, 0], ["Al", "4i", 0.0869, 0, 0.7957], ["Al", "4i", 0.0885, 0, 0.3655], ["Al", "4i", 0.241, 0, 0.3831], ["Al", "4i", 0.2948, 0, 0.0829], ["Al", "4i", 0.3701, 0, 0.8414], ["Al", "4i", 0.4145, 0, 0.4321]], "relaxed_in": "r²SCAN", "starting_structure": "a calculated one from the Materials Project"}, "ground_state": {"method": "r²SCAN", "program": "dft", "energy_above_hull_meV_per_atom": 0, "magnetic_order": "none"}, "notes_on_the_results": {"notes": ["As the potential relaxes it, without DFT, the vacancy is lowest at Al7. It is 0.16 eV higher at Al5, 0.21 eV higher at Al3, 0.46 eV higher at Al1 and 0.86 eV higher at Al2. A plain vacancy at Al4 or Al6 isn't stable.", "The path also needs 4 other kinds of hop, with lower saddles, which this calculation left to the potential. Only hops between Al's own sites were tried, though in an alloy a path through another element's may be lower.", "On the potential's vacancy and saddle, r²SCAN found forces of 0.13 eV/Å (rms). Relaxing them in r²SCAN moved atoms by up to 0.14 Å. That took 1 step for the vacancy and 1 step for the saddle.", "Of 15 candidate hops, the potential has a finished band for 6. With no correction for the cell's size, it has the limiting hop's top at 0.71 eV. The lowest hops that this calculation left to the potential are one from Al7 to Al7, of 2.72 Å in the ac plane, with its top at 0.11 eV; one from Al7 to Al5, of 2.61 Å in the ac plane, at 0.28 eV; one from Al7 to Al3, of 2.65 Å, at 0.32 eV. Those with no finished band include one from Al7 to Al2, of 2.75 Å along ⟨021⟩, whose roughly relaxed middle lies at 1.17 eV.", "The easiest path, which crosses the crystal along b, takes 0.30 eV, by a calculation that rests partly on structures which only the potential relaxed.", "In the supercell the potential has 0.32 eV for the saddle that limits its own easiest path, and on the same structures, with no atom moved, a second potential, PET-OMat, has 0.24 eV."]}, "run_times": {"this_property": ["The learned potential PET-MAD, relaxations and nudged elastic bands for a vacancy's hops, then single points of the smaller cell in PET-OMat (50 atoms, at least 6 paths, minima and saddles relaxed again with 305 atoms): 4.5 min on 16 vCPUs (AMD EPYC).", "The learned potential PET-MAD, finite-difference Hessian to precondition DFT's steps, 2 runs (50 atoms): 32 to 43 s each on 4 vCPUs (AMD EPYC).", "r²SCAN single point, 4 runs (50 atoms, 80 k-points): 27 to 34 s each on 16 vCPUs (AMD EPYC), summing to 2.0 min.", "Together these used 1.8 vCPU-hours."]}}